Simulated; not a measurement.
{"formula": "MgP2O6", "space_group": "C2/c", "property": "electronic permittivity and Born charges", "method": {"name": "HSE06 perturbation theory, with the ions held, on the structure from r²SCAN", "program": "dft", "known_error": "In our tests of HSE06 on 19 crystals without moments, the electronic permittivity was typically 2% from the measured one, and at worst 35% too low."}, "notes": ["The indices and the reflectance, at normal incidence, hold well below the gap and above the vibrations, and the polarisability is by Clausius and Mossotti's relation. A single permittivity is a mean over directions, and the single index and the reflectance follow from the mean electronic permittivity. The principal indices are listed lowest first, and the birefringence is their spread.", "Tensors have x along a and y in the plane of a and b, and a Born tensor is that of the atom at its site's listed position, with a row for each direction of the field. An element's sites are numbered in the structure's order.", "The structure's stability wasn't tested in HSE06.", "The remaining notes are on the crystal's structure and ground state.", "A crystal with this formula and space group has been made, but this one began from another, predicted structure, and needn't have the same arrangement of atoms.", "The gap in r²SCAN is typically 20 to 30% too narrow, by our tests."], "values": {"electronic_permittivity": 2.5, "refractive_index": 1.58, "principal_refractive_indices": [1.556, 1.591, 1.599], "birefringence": 0.043, "reflectance_below_the_gap": 0.051, "electronic_polarisability_Å3_per_formula_unit": 8.08, "electronic_permittivity_tensor": [[2.43, 0, -0.03], [0, 2.53, 0], [-0.03, 0, 2.55]], "born_charges_e": [{"site": "Mg", "mean": 2.28, "tensor": [[2.52, 0, 0.21], [0, 2.28, 0], [0.17, 0, 2.03]]}, {"site": "P", "mean": 3.65, "tensor": [[3.13, 0.34, -0.35], [-0.07, 3.66, -0.06], [-0.33, 0, 4.15]]}, {"site": "O1", "mean": -1.53, "tensor": [[-1.87, -0.29, -0.27], [-0.12, -1.25, 0.11], [-0.24, 0.06, -1.49]]}, {"site": "O2", "mean": -1.51, "tensor": [[-1.31, -0.46, 0.03], [-0.46, -2.06, -0.03], [0.02, -0.05, -1.17]]}, {"site": "O3", "mean": -1.74, "tensor": [[-1.21, 0.34, 0.48], [0.29, -1.5, -0.91], [0.46, -1.11, -2.52]]}]}, "measured": ["Measured on Mg(PO3)2 (amorphous): refractive index 1.4974 (at 546.1 nm).", "Measured on Mg(PO3)2 (amorphous): refractive index 1.4974 (at 546.06 nm, melt-quenched glass)."], "structure": {"cell": {"a": 9.676, "b": 8.828, "c": 4.993, "beta": 107.94}, "sites": [["Mg", "4e", 0, 0.11, 0.25], ["P", "8f", 0.2122, 0.4101, 0.2403], ["O", "8f", 0.1256, 0.0713, 0.6591], ["O", "8f", 0.1483, 0.2564, 0.1985], ["O", "8f", 0.1464, 0.4978, 0.4548]], "relaxed_in": "r²SCAN", "starting_structure": "a calculated one from the Alexandria database"}, "ground_state": {"method": "r²SCAN", "program": "dft", "energy_above_hull_meV_per_atom": 0, "magnetic_order": "none"}, "run_times": {"this_property": ["HSE06 single point (18 atoms, 12 k-points): 14 s on 16 vCPUs (Intel Xeon).", "HSE06 DFPT permittivity and Born charges with their ground state (18 atoms, 12 k-points, further k-points of its own for the field's response): 44 s on 16 vCPUs (Intel Xeon).", "Together these used 15 vCPU-minutes."]}}